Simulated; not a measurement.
{"formula": "VW2Mo2", "space_group": "C2/m", "property": "plasma frequency and Fermi velocity", "method": {"name": "r²SCAN", "program": "The DFT code and BoltzTraP2 26.3.1", "known_error": "In our tests on 28 metals, its plasma frequencies missed the measured ones by 13% in the median and were mostly too high, most of all in the magnets Fe and FeSn, at 1.7 and 2.6 times the measured."}, "notes": ["BoltzTraP2 interpolated the bands from 2013 irreducible k-points. The sums over the Fermi surface are at 300 K, without spin–orbit coupling. The plasma frequency is Drude's, unscreened. All electrons are taken to have one mean free path λ, which isn't calculated. Correlations that make electrons heavier are left out."], "values": {"plasma_frequency_eV": 6.84, "rms_fermi_velocity_1e5_m_per_s": 7.99, "resistivity_times_mean_free_path_1e-16_ohm_m2": 8.79, "lowest_plasma_frequency_eV": 6.47, "highest_plasma_frequency_eV": 7.33, "resistivity_times_mean_free_path_along_best_axis_1e-16_ohm_m2": 7.79, "resistivity_times_mean_free_path_along_worst_axis_1e-16_ohm_m2": 9.66}, "structure": {"cell": {"a": 12.871, "b": 4.41, "c": 2.718, "beta": 98.17}, "sites": [["V", "2a", 0, 0, 0], ["W", "4i", 0.1981, 0, 0.7943], ["Mo", "4i", 0.4016, 0, 0.6021]], "relaxed_in": "r²SCAN", "starting_structure": "a calculated one from the Alexandria database"}, "ground_state": {"method": "r²SCAN", "program": "dft", "energy_above_hull_meV_per_atom": 19, "magnetic_order": "none"}, "notes_on_the_results": {"notes": ["The plasma frequency is 7.33 eV at 11° from c, 6.71 along b and 6.47 at 11° from the normal to the bc plane, with a root mean square of 6.84. On their own k-mesh, these sums have 0.43 states per eV and atom at the Fermi level.", "The resistivity times λ is 7.79 × 10⁻¹⁶ Ω m² at 9° from c, 9.14 along b and 9.66 at 9° from the normal to the bc plane, with a harmonic mean of 8.79.", "The remaining notes are on the crystal's structure and ground state.", "Another structure of this formula, one built by analogy with a form of TiW₂Mo₂, in space group R-3m, lies 18 meV per atom below the crystal."]}, "run_times": {"this_property": ["r²SCAN single point with band energies, 3 runs (5 atoms, 594 k-points): from 15 s (bands at 280 k-points) to 19 s (bands at 320 k-points) on 4 vCPUs (AMD EPYC), summing to 51 s.", "r²SCAN single point with band energies, 2 runs (5 atoms, 594 k-points): 10 s (bands at 768 k-points) and 14 s (bands at 2,013 k-points) on 16 vCPUs (AMD EPYC).", "BoltzTraP2, band interpolation and Boltzmann transport, 3 runs (5 atoms, 5 bands): from 12 s (768 irreducible k-points) to 23 s (2,013 irreducible k-points) on 4 vCPUs (AMD EPYC), summing to 48 s.", "Together these used 13 vCPU-minutes."]}}